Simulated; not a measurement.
{"formula": "RbTmBeS3", "space_group": "Cmcm", "property": "band gap", "method": {"name": "HSE06, without phonons or spin–orbit coupling", "program": "our DFT code", "known_error": "In our tests on six semiconductors with 4f electrons in the core, HSE06's gap was narrower than the measured one, mostly an edge of absorption, by 0.35 eV on average and by up to 0.6."}, "notes": ["Real 4f levels can lie within the gap, and absorb light below it.", "Coordinates of k are in the reciprocal axes of the conventional cell.", "The remaining notes are on the crystal's structure and ground state.", "Tm is calculated as trivalent, with its 4f electrons held in the core, so their moment and levels are left out. Its PAW file is pslibrary's, regenerated with an added f projector that was set by agreement with VASP.", "Tm's empty 4f level may really lie below the conduction band, and narrow the gap."], "structure": {"cell": {"a": 3.838, "b": 14.665, "c": 10.256}, "sites": [["Rb", "4c", 0, 0.2614, 0.25], ["Tm", "4a", 0, 0, 0], ["Be", "4c", 0, 0.5409, 0.25], ["S", "4c", 0, 0.9512, 0.25], ["S", "8f", 0, 0.3849, 0.5769]], "relaxed_in": "r²SCAN", "starting_structure": "a calculated one from the Open Quantum Materials Database"}, "values": {"band_gap_eV": 3.61, "gap_type": "indirect", "valence_top_at": "Γ", "conduction_bottom_at": "zone-boundary point k = (0, 1, 0)", "least_direct_gap_eV": 3.69, "least_direct_gap_at": "zone-boundary point k = (0, 1, 0)"}, "ground_state": {"method": "r²SCAN", "program": "our DFT code", "energy_above_hull_meV_per_atom": 22, "band_gap_eV": 3.07, "magnetic_order_without_4f_moments": "none"}, "run_times": {"this_property": ["Our DFT code, HSE06 single point with band energies (12 atoms, 24 k-points, bands at 4 k-points): 53 s on 16 vCPUs (Intel Xeon)."]}}